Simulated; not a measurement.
{"formula": "Cs6SI4", "space_group": "R-3c", "property": "relaxed structure and formation energy", "method": {"name": "r²SCAN+rVV10", "program": "dft"}, "notes": ["A learned potential took the relaxation's first steps, and DFT finished it. No distortion of lower symmetry was looked for, except any that an order of spins or orbitals brings, so the crystal may be unstable against one.", "The values with spin–orbit coupling rest on a further run, with no atom moved. All the others leave it out.", "The hull is built from a list of measured and predicted phases of these elements, in the same method. Most of those were relaxed by a learned potential and then loosely by DFT, which in a few left the potential's cell as it was.", "A label such as I1 counts that element's sites, in the structure's order.", "The formation energy is relative to bcc Cs, orthorhombic S₈ and solid I₂.", "Our list of phases has no other structure of this formula, so none was compared.", "The gap in r²SCAN+rVV10 is typically 20 to 30% too narrow, by our tests."], "structure": {"cell": {"a": 14.526, "c": 18.663}, "sites": [["Cs", "36f", 0.0317, 0.1965, 0.3973], ["S", "6b", 0, 0, 0], ["I", "6a", 0, 0, 0.25], ["I", "18e", 0.3813, 0, 0.25]], "relaxed_in": "r²SCAN+rVV10", "before_relaxation": {"source": "a calculated one from the Alexandria database", "space_group": "R-3c", "cell": {"a": 15.164, "c": 18.944}, "sites": [["Cs", "36f", 0.0292, 0.1899, 0.398], ["S", "6b", 0, 0, 0], ["I", "6a", 0, 0, 0.25], ["I", "18e", 0.3761, 0, 0.25]]}}, "values": {"formation_energy_eV_per_atom": -1.619, "energy_above_hull_meV_per_atom": 40, "cohesive_energy_eV_per_atom": 2.85, "band_gap_eV": 2.41, "gap_is_direct": true, "least_direct_gap_eV": 2.41, "density_g_per_cm3": 3.91, "volume_Å3_per_atom": 51.67, "magnetic_order": "none", "formation_energy_with_spin_orbit_eV_per_atom": -1.61, "band_gap_with_spin_orbit_eV": 2.39, "least_direct_gap_with_spin_orbit_eV": 2.39, "dimensions_of_bonding": 3, "is_polar": false, "nearest_neighbours_Å": {"Cs–S": 3.27, "Cs–I": 3.82}, "neighbours": {"Cs": "1 S at 3.27 Å and 5 I at 3.82 to 4.03 Å [CsSI₅ octahedron, angles 82 to 109°]", "S": "6 Cs at 3.27 Å", "I1": "6 Cs at 3.82 Å", "I2": "8 Cs at 3.92 to 4.03 Å"}, "lowest_mixture_of_other_formulas": [{"formula": "CsI", "space_group": "Pm-3m", "share_of_atoms": 0.727, "formation_energy_eV_per_atom": -1.802, "structure_is_from": "the Materials Project"}, {"formula": "Cs2S", "space_group": "Pnma", "share_of_atoms": 0.273, "formation_energy_eV_per_atom": -1.279, "structure_is_from": "the Materials Project"}], "energy_above_that_mixture_meV_per_atom": 40}, "notes_on_the_results": {"notes": ["The relaxed crystal is itself among the listed phases, one from Alexandria.", "No moments survive from a start with parallel spins.", "The band gap is direct, at Γ."], "on_the_method": {"known_error": "On compounds with a large volume per atom in our tests, it missed measured formation enthalpies by 0.06 eV per atom and volumes by 1.7% on average. Its competing phases and elements may have used any of our builds. Put on one zero, their energies agreed within 0.13 meV per atom in nine of ten, but about one magnetic run in fifty ended in another state."}}, "run_times": {"relaxation_and_ground_state": ["The learned potential PET-MAD, first guess at the structure, which DFT may not use (22 atoms): 18 s on 4 vCPUs (AMD EPYC).", "r²SCAN+rVV10 single point, 2 runs (22 atoms): 11 s (2×2×2 k-mesh) and 90 s (3×3×3 k-mesh, spin-polarised) on 4 vCPUs (Intel Xeon).", "r²SCAN+rVV10 relaxation, 2 runs (22 atoms): 27 s (50 k-points, 2 steps) and 34 s (3×3×3 k-mesh, 5 steps) on 4 vCPUs (Intel Xeon 6975P-C).", "r²SCAN+rVV10 single point with band energies (22 atoms, 3×3×3 k-mesh, bands at 24 k-points): 45 s on 4 vCPUs (AMD EPYC 9R45).", "r²SCAN+rVV10 single point with band energies (22 atoms, 3×3×3 k-mesh, bands at 3 k-points): 9 s on 16 vCPUs (Intel Xeon).", "r²SCAN+rVV10+SOC single point with band energies (22 atoms, 2×2×2 k-mesh, bands at 9 k-points): 4 s on one H100 GPU.", "Together these used 17 vCPU-minutes and 4 s of an H100."]}}